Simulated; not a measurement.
{"formula": "Li2AgUCl8", "space_group": "P-1", "property": "magnetic ordering temperature, exchange couplings and magnons", "method": {"name": "r²SCAN+U (U = 1 eV on uranium) fit to collinear orders' energies, with a classical Monte Carlo", "program": "The DFT code and UppASD 6.0.2", "known_error": "Our tests had too few crystals with such spins to give its error."}, "notes": ["These values belong to the calculated collinear order, which may well not be the real one, and another order would have others.", "The couplings are from the energies of collinear orders, with the relaxed crystal held. 14 runs were made, in cells of up to 24 atoms. The k-meshes have 30 to 36 points.", "The Curie–Weiss temperature is much rougher than an ordering temperature, and can have the wrong sign where couplings compete.", "With the same couplings, quantum spins S would have mean-field and Curie–Weiss temperatures (S + 1)/S times as large as these classical ones.", "With a U the couplings and magnons may still be too strong. Classical spins order too low, which can hide that in the temperature.", "The remaining notes are on the crystal's structure and ground state.", "The ground state's moments on uranium are the spins alone, without the orbital moments that spin–orbit coupling brings. The real moments on uranium, and their order, may be quite different, or they may vanish.", "In our tests on UO₂, CeO₂ and CeF₃, the gap in r²SCAN+U was about 1 to 3 eV too narrow (against the measured gaps in Chen and Kaltsoyannis, J. Phys. Chem. C 126, 11426, 2022; Lukens et al., Chemical Science, 2023; and Itoh et al., Journal of Luminescence, 2009).", "With spin–orbit coupling a gap in r²SCAN+U is usually too narrow, so it needn't be nearer the real one than the gap without.", "r²SCAN+U can choose the wrong magnetic order, or give one to a crystal that really has none."], "caution": "Some of these results are doubtful; see the notes after them.", "values": {"curie_temperature_K": null}, "structure": {"cell": {"a": 6.388, "b": 6.735, "c": 8.694, "alpha": 70.02, "beta": 86.6, "gamma": 71.88}, "sites": [["Li", "2i", 0.4396, 0.3639, 0.1661], ["Ag", "1a", 0, 0, 0], ["U", "1b", 0, 0, 0.5], ["Cl", "2i", 0.0868, 0.223, 0.6515], ["Cl", "2i", 0.1043, 0.248, 0.2272], ["Cl", "2i", 0.3762, 0.7458, 0.045], ["Cl", "2i", 0.3957, 0.7432, 0.5584]], "relaxed_in": "r²SCAN+U (U = 1 eV on uranium)", "starting_structure": "a calculated one from the Alexandria database"}, "ground_state": {"method": "r²SCAN+U", "program": "dft", "energy_above_hull_meV_per_atom": 45, "magnetic_order": "ferromagnetic", "kind_of_order_is_decided_in_this_method": false}, "notes_on_the_results": {"notes": ["The fit is too poor for any of the figures below to be given as a value. Such a misfit comes from couplings of more than two spins, from orbitals that are filled differently in different orders, or from longer couplings than could be fitted.", "They are fitted to E = −Σ J e·e over pairs of unit vectors, so a positive J favours parallel spins. There are 5 couplings, out to 9.0 Å, which take in those of longer bonds. Of the couplings, 3 are too small to tell from none, and taken as none. The fit misses the energies by 0.01 meV per spin, where those energies span 0.08 meV per spin. The spins are U 1.0 μB, by the orders' net moments. Spin–orbit coupling is left out, and the functional describes the f moments of U badly, so what follows may be far from the truth.", "The chief couplings in meV, each with the first atom's number of such neighbours: U–U +0.02 (2 at 6.74 Å), −0.02 (2 at 7.71 Å).", "All of one atom's couplings add up to: U 0.00 meV.", "Cooled in UppASD, the model ends in a spiral or canted state, 0.03 meV per spin below this order. In that state the U–U pairs at 7.71 Å that are parallel in this order have a mean cosine of −1.00.", "In a classical Monte Carlo (UppASD) the cooled state orders at 0.10 K, against 0.24 K in mean field. That state isn't the collinear order that was calculated. In one direction its order has next to no stiffness, since its layers or chains are hardly coupled or since couplings cancel, and a lone layer or chain of such spins never quite orders. So the Monte Carlo's figure is only an estimate: the temperature at which the order spreads across the finite sample that was simulated, or across one of its layers. Whether and where the real crystal orders would depend on its anisotropy and on quantum fluctuations, which are left out. The Curie–Weiss temperature is 0.00 K for these classical spins.", "The remaining notes are on the crystal's structure and ground state.", "The magnetic order is undecided, since the lowest states are too close to rank with confidence."]}, "run_times": {"this_property": ["r²SCAN+U single point, 14 runs (24 atoms, spin-polarised): from 34 s (32 k-points) to 1.8 min (36 k-points) on 16 vCPUs (Intel Xeon), summing to 17 min.", "UppASD, classical Heisenberg Monte Carlo temperature scan with the model's ground state (1 spin and 2 couplings per cell, supercells of some thousands of spins): 96 s on 16 vCPUs (AMD EPYC).", "Together these used 5.0 vCPU-hours."]}}